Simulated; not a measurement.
{"formula": "FeCrO3", "space_group": "R-3", "property": "orbital make-up of the electronic states", "method": {"name": "r²SCAN+U (U = 2.5 eV on Fe and 1 eV on Cr), with Löwdin's projections of the states", "program": "our DFT code", "known_error": "In our tests on eleven compounds of Cr to Ni, VASP's U, which acts on other orbitals than our DFT code's, gave the d states 1 to 9 points more of the valence edge, in one made the lowest empty state another band's, and moved the d states' centre up by up to 0.4 eV and the anion's p down by up to 0.6 in the five where those were compared, while another choice of orbitals often changes a share by 10 to 60% of itself."}, "notes": ["Our DFT code projects the states on free atoms' orbitals, made orthogonal by Löwdin's method, and our own script averages over energy, so counts and shares are approximate.", "A shell's centre is the mean energy of the middle 80% of its filled states, over all its element's atoms, and its marks are the means around their 10% and 90% points. Its count includes its share of the bonds, so a formally empty shell has one too.", "What a shell has below the lowest energy that is counted, as in the 2s bands of N, O and F, is left out, so its count can be short.", "Energies are from the valence-band top, and states are counted down to −12 eV. A shell may have gaps between its marks, so its centre is a mean and needn't be a level. Weight in a distant band can pull a mark far out, and the centre too.", "The U lowers the filled states of the shell that it acts on and raises the empty ones, so these figures depend on its size.", "The shares of the highest filled and the lowest empty state are means over any states that are degenerate with them. Those within 0.3 eV can differ, since a flatter band nearby can outweigh that state.", "The rest of the states lies in shells that aren't named, such as most elements' outer s, or in no orbital, as between the atoms. Most metals' empty p shells aren't projected on, so their neighbours' counts and shares take in part of that weight.", "The remaining notes are on the crystal's structure and ground state.", "In our tests on oxides, the gap in r²SCAN with a U missed measured ones by 0.5 eV on average, and was about as often too wide as too narrow.", "r²SCAN+U can choose the wrong magnetic order, or give one to a crystal that really has none."], "structure": {"cell": {"a": 5.028, "c": 13.619}, "sites": [["Fe", "6c", 0, 0, 0.1409], ["Cr", "6c", 0, 0, 0.3459], ["O", "18f", 0.0064, 0.3077, 0.2519]], "relaxed_in": "r²SCAN+U (U = 2.5 eV on Fe and 1 eV on Cr)", "starting_structure": "a calculated one from the Materials Project"}, "values": {"filled_shells": {"Fe 3d": {"electrons_per_atom": 5.7, "centre_eV": -6.13, "lower_mark_eV": -7.6, "upper_mark_eV": -2.2}, "Cr 3d": {"electrons_per_atom": 4.1, "centre_eV": -2.28, "lower_mark_eV": -5.7, "upper_mark_eV": -0.3}, "O 2p": {"electrons_per_atom": 5.1, "centre_eV": -3.62, "lower_mark_eV": -6.3, "upper_mark_eV": -1.3}}, "shares_within_0.3_eV_of_the_valence_band_top_percent": {"Cr 3d": 61, "O 2p": 31, "Fe 3d": 4, "the rest": 4}, "shares_within_0.3_eV_of_the_conduction_band_bottom_percent": {"Fe 3d": 83, "Cr 3d": 10, "O 2p": 5, "the rest": 2}, "shares_of_the_highest_filled_state_percent": {"Cr 3d": 59, "O 2p": 36, "Fe 3d": 2, "the rest": 3}, "shares_of_the_lowest_empty_state_percent": {"Fe 3d": 82, "Cr 3d": 13, "O 2p": 3, "the rest": 2}, "other_spins_edge_below_the_valence_band_top_eV": 0.82, "other_spins_edge_above_the_conduction_band_bottom_eV": 2.01, "top_and_bottom_have_opposite_spins": false}, "ground_state": {"method": "r²SCAN+U", "program": "our DFT code", "energy_above_hull_meV_per_atom": 5, "magnetic_order": "ferrimagnetic"}, "run_times": {"this_property": ["Our DFT code, r²SCAN+U single point with density of states (10 atoms, 6×6×6 k-mesh, 14×14×14 k-mesh for the density of states, spin-polarised): 25 s on 16 vCPUs (AMD EPYC)."]}}